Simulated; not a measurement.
{"formula": "SrRh(PO4)2", "space_group": "C2/m", "property": "band gap and magnetic moments under pressure", "method": {"name": "r²SCAN, from cells of slightly less and more volume with the shape and atoms relaxed, at 0 K", "program": "dft", "known_error": "In our tests of r²SCAN on nine mostly stiff crystals without moments, the gap's dE/d ln V was on average 1.0 eV from the measured one and its dE/dP 7 meV per GPa, though a soft crystal's error per GPa can be many times that, and those tests say nothing of a magnet's slopes."}, "notes": ["The remaining notes are on the crystal's structure and ground state.", "r²SCAN can choose the wrong magnetic order, or give one to a crystal that really has none."], "caution": "Some of these results are doubtful; see the notes after them.", "structure": {"cell": {"a": 7.87, "b": 5.214, "c": 7.436, "beta": 94.79}, "sites": [["Sr", "2a", 0, 0, 0], ["Rh", "2c", 0, 0, 0.5], ["P", "4i", 0.3722, 0, 0.712], ["O", "4i", 0.2444, 0, 0.5418], ["O", "4i", 0.3039, 0, 0.8953], ["O", "8j", 0.0162, 0.2555, 0.3007]], "relaxed_in": "r²SCAN", "starting_structure": "a calculated one from the Alexandria database"}, "values": {"gap_slope_with_pressure_meV_per_GPa": 0.7, "gap_slope_with_log_volume_eV": -0.05, "least_direct_gap_slope_with_log_volume_eV": -0.04, "log_moment_slope_with_log_volume": -0.33, "hydrostatic_bulk_modulus_GPa": 69.8}, "ground_state": {"method": "r²SCAN", "program": "dft", "energy_above_hull_meV_per_atom": 28, "band_gap_eV": 0.2, "magnetic_order": "antiferromagnetic"}, "notes_on_the_results": {"notes": ["With 1% less and more volume (steps of 0.01 in ln V), and the shape and atoms relaxed, in the same magnetic order, the pressure changes by +0.71 and −0.69 GPa, which is a bulk modulus of 69.8 GPa. Each 1% of volume changes a by 0.50%, b by 0.08% and c by 0.39%, and the angles too.", "The r²SCAN gap changes by 0 meV when squeezed and by −1 meV when stretched, so dE/d ln V is −0.05 eV and dE/dP is 0.7 meV per GPa.", "The gap stays direct, so the least direct gap has nearly the same slope.", "The integral of the spin density's size, which is 0.08 μB per atom, changes by +0.32% when squeezed and by −0.33% when stretched, so d ln m/d ln V is −0.33.", "A slope of under 1 eV in the volume is within the method's error, so even its sign is unsure.", "The remaining notes are on the crystal's structure and ground state.", "Without a U, the gap in r²SCAN of a compound with moments on an open d shell can be several times too narrow.", "The ground state leaves out spin–orbit coupling, which is strong on Rh, and can change or remove the moments, and with them the order and any gap."]}, "run_times": {"this_property": ["r²SCAN relaxation in a fixed cell, 7 runs (24 atoms, 135 k-points, spin-polarised): from 24 s (2 steps) to 44 s (6 steps) on 16 vCPUs (AMD EPYC), summing to 3.9 min.", "r²SCAN single point with band energies, 3 runs (24 atoms, 135 k-points, bands at 123 k-points, spin-polarised): 34 to 47 s each on 16 vCPUs (AMD EPYC), summing to 2.0 min.", "Together these used 93 vCPU-minutes."]}}